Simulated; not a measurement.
{"formula": "Ti3Ge2", "space_group": "P4/mbm", "property": "magnetic moments under pressure", "method": {"name": "r²SCAN, from cells of slightly less and more volume with the shape and atoms relaxed, at 0 K", "program": "dft", "known_error": "In our tests of r²SCAN on three strongly magnetic metals, the net moment's fall with pressure was within 12% of the measured one in two of them, but three times too small in YFe₂, and in 29 crystals whose d ln m/d ln V was 1 or more, another meta-GGA found no magnetic order in half, and typically differed by a factor of two in the rest."}, "caution": "The crystal's structure or ground state is in some doubt; see the notes after the results.", "structure": {"cell": {"a": 6.768, "c": 3.491}, "sites": [["Ti", "2a", 0, 0, 0], ["Ti", "4h", 0.1688, 0.6688, 0.5], ["Ge", "4g", 0.3667, 0.8667, 0]], "relaxed_in": "r²SCAN", "starting_structure": "a calculated one from the Alexandria database"}, "values": {"log_moment_slope_with_log_volume": 12.2, "hydrostatic_bulk_modulus_GPa": 135}, "ground_state": {"method": "r²SCAN", "program": "dft", "energy_above_hull_meV_per_atom": 45, "magnetic_order": "antiferromagnetic", "kind_of_order_is_decided_in_this_method": false}, "notes_on_the_results": {"notes": ["With 2% less and more volume (steps of 0.02 in ln V), and the shape and atoms relaxed, in the same magnetic order, the pressure changes by +2.82 and −2.59 GPa, which is a bulk modulus of 135 GPa. Each 1% of volume changes a by 0.27% and c by 0.46%.", "The integral of the spin density's size, which is 0.15 μB per atom, changes by −28.11% when squeezed and by +20.64% when stretched, so d ln m/d ln V is 12.19.", "The remaining notes are on the crystal's structure and ground state.", "The magnetic order is undecided, since the lowest states are too close to rank with confidence. Only some starts reach its moments, and DFT often gives such a metal moments that the real one lacks, so this one's may not be real."]}, "run_times": {"this_property": ["r²SCAN relaxation in a fixed cell, 9 runs (20 atoms, 288 k-points, spin-polarised): from 30 s (1 step) to 66 s (3 steps) on 16 vCPUs (AMD EPYC), summing to 6.8 min."]}}